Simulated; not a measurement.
{"formula": "Tl3Ce2VSe6", "space_group": "C2/m", "property": "magnetic ground state among collinear orders", "method": {"name": "r²SCAN+rVV10", "program": "dft", "known_error": "On compounds of Ce, Yb and the actinides in our tests, it told rightly whether a magnet has a net moment or is an antiferromagnet in 29 of 41, and gave moments to 30 of 43 that have no magnetic order. Its competing phases and elements may have used any of our builds. Put on one zero, their energies agreed within 0.13 meV per atom in nine of ten, but about one magnetic run in fifty ended in another state."}, "notes": ["The moments are spins alone, and a site's is that within a sphere whose radius is about 0.4 of its atom's shortest bond.", "The values with spin–orbit coupling rest on a further run, with no atom moved and the spins started along c. All the others leave it out. A small change in Ce's spin doesn't show that the coupling matters little.", "The polarisation is averaged over about 0.1 eV.", "Moments that are too large can reverse the polarisation's sign, as they do in iron.", "r²SCAN leaves the 4f electron of trivalent Ce at the Fermi level, which can make an insulator a metal. A partly filled 4f shell has several states in r²SCAN, and a calculation can end in one that is up to 0.1 eV per atom above the lowest.", "In our tests, without rVV10, r²SCAN made most magnetic metals' net moments too large, a few by over half. A weak moment can be several times too large, and even a large one may not be real.", "Without a U, r²SCAN+rVV10 can turn an insulating sulfide or selenide with moments into a metal, as r²SCAN did GaV₄S₈ in our tests, though most such metals had no gap in HSE06 either.", "The moment on Ce is the spin alone, without the orbital moment, which opposes the spin and is usually larger."], "caution": "Some of these results are doubtful; see the notes after them.", "values": {"magnetic_order": "ferrimagnetic", "kind_of_order_is_decided_in_this_method": false, "net_moment_μB_per_formula_unit": 2.47, "magnetisation_T": 0.085, "site_moments_μB": {"Ce": [0.83, -0.83], "V": 2.24}, "spin_polarisation_at_fermi_level_percent": 26, "with_spin_orbit": {"sizes_of_spin_moments_μB": {"Ce": 0.79, "V": 2.26}, "net_spin_moment_μB_per_formula_unit": 2.51}, "without_it_on_the_same_k_points": {"sizes_of_spin_moments_μB": {"Ce": 0.82, "V": 2.24}, "net_spin_moment_μB_per_formula_unit": 2.47}, "list_of_orders": [{"order": "the ground state's order (spins opposed in none of the V–V pairs at 7.11 Å, all of the Ce–Ce pairs at 4.10 Å, half of the Ce–V pairs at 4.10 Å and half at 8.04 Å)", "energy_meV_per_magnetic_atom": -15.4}, {"order": "spins opposed in 2/3 of the V–V pairs at 7.11 Å, 2/3 of the Ce–Ce pairs at 4.10 Å, 1/3 of the Ce–V pairs at 4.10 Å and all at 8.04 Å", "energy_meV_per_magnetic_atom": -11.6}, {"order": "spins opposed in 2/3 of the V–V pairs at 7.11 Å, 2/3 of the Ce–Ce pairs at 4.10 Å, 1/3 of the Ce–V pairs at 4.10 Å and half at 8.04 Å", "energy_meV_per_magnetic_atom": -11.2}, {"order": "Ce opposed to V (spins opposed in none of the V–V pairs at 7.11 Å, none of the Ce–Ce pairs at 4.10 Å, all of the Ce–V pairs at 4.10 Å and all at 8.04 Å)", "energy_meV_per_magnetic_atom": -9.7}, {"order": "parallel spins", "energy_meV_per_magnetic_atom": 0}]}, "structure": {"cell": {"a": 7.159, "b": 12.324, "c": 8.027, "beta": 107.52}, "sites": [["Tl", "2a", 0, 0, 0], ["Tl", "4g", 0, 0.3259, 0], ["Ce", "4h", 0, 0.1656, 0.5], ["V", "2d", 0, 0.5, 0.5], ["Se", "4i", 0.2597, 0, 0.7122], ["Se", "8j", 0.2206, 0.3469, 0.7006]], "relaxed_in": "r²SCAN+rVV10", "starting_structure": "a calculated one from the Alexandria database"}, "ground_state": {"method": "r²SCAN+rVV10", "program": "dft", "energy_above_hull_meV_per_atom": 48}, "notes_on_the_results": {"notes": ["By their coarse meshes of k-points, the list's energies can be several meV off.", "The magnetic order is undecided, since most of the net moment is that of V spins, alone or in chains or layers, on which the other spins' couplings largely cancel, and no order was obtained that differs only in that these alternate. The values are for the one that ends lowest. Ce spins are opposed in all of the Ce–Ce pairs at 4.08 Å and in all at 4.14 Å.", "This is the lowest state found from 12 collinear starts. The list's distances and energies, per Ce or V atom, are from rougher runs with fewer k-points, on the structure relaxed from parallel spins. With the two compared states relaxed and with the full k-points, this state lies 18.1 meV per Ce or V atom below parallel spins. The list leaves out further states, from −9.3 up.", "The ground state's Fermi level lies about 0.1 eV below a gap of about 0.7 eV, with 1 hole between them for every 12 atoms. It isn't a half-metal: the minority spin has a gap of 0.89 eV, but the bands that touch have opposite spins."]}}